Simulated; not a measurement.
{"formula": "AgAsS2", "space_group": "C2/c", "property": "elastic stiffness", "method": {"name": "r²SCAN, from the stresses under strains of about 1% with the atoms relaxed, at 0 K", "program": "dft", "known_error": "In our tests of r²SCAN on semiconductors and insulators without moments, the bulk modulus was typically 6% from the measured one (167 crystals), and the shear modulus 4%, mostly too high (57)."}, "notes": ["The constants are the independent ones, in Voigt's notation, with x along a and y in the plane of a and b.", "The first three moduli are a polycrystal's, as Hill's means of Reuss's and Voigt's bounds, and they give the sound speeds and the Debye temperature. The hydrostatic bulk modulus is a single crystal's, in the limit of zero pressure. The minimum conductivity is Cahill's estimate of what vibrations alone would carry in the same solid fully disordered, at high temperature, and isn't the crystal's.", "An elastically stable crystal can still have unstable vibrations.", "The remaining notes are on the crystal's structure and ground state.", "A crystal with this formula and space group has been made, but this one began from another, predicted structure, and needn't have the same arrangement of atoms.", "r²SCAN puts Cu's and Ag's filled d levels too high, so such a compound's gap is typically 0.6 to 1.1 eV too narrow, and can close."], "caution": "Some of these results are doubtful; see the notes after them.", "structure": {"cell": {"a": 12.725, "b": 4.518, "c": 12.698, "beta": 93.53}, "sites": [["Ag", "4a", 0, 0, 0], ["Ag", "4e", 0, 0.421, 0.25], ["As", "8f", 0.2309, 0.067, 0.8612], ["S", "8f", 0.1012, 0.36, 0.9116], ["S", "8f", 0.1548, 0.077, 0.198]], "relaxed_in": "r²SCAN", "starting_structure": "a calculated one from the Open Quantum Materials Database"}, "values": {"bulk_modulus_GPa": 23.2, "shear_modulus_GPa": 10.1, "young_modulus_GPa": 26.5, "poisson_ratio": 0.31, "elastically_stable": true, "elastic_constants_GPa": {"C11": 52.7, "C12": 20.6, "C13": 23.8, "C22": 27.8, "C23": 11.8, "C33": 36.9, "C44": 7.5, "C55": 12.9, "C66": 19.0, "C15": -11.6, "C25": -3.7, "C35": -1.6, "C46": -6.5}, "density_g_per_cm3": 4.5, "hydrostatic_bulk_modulus_GPa": 20.9, "bulk_modulus_bounds_GPa": [20.9, 25.5], "shear_modulus_bounds_GPa": [8.3, 12.0], "universal_anisotropy_index": 2.4, "bulk_over_shear_modulus": 2.29, "young_moduli_along_x_y_z_GPa": [24.0, 19.5, 24.6], "linear_compressibilities_along_x_y_z_per_TPa": [3.44, 28.2, 16.4], "longitudinal_sound_speed_km_per_s": 2.86, "transverse_sound_speed_km_per_s": 1.5, "mean_sound_speed_km_per_s": 1.68, "debye_temperature_K": 176, "minimum_lattice_thermal_conductivity_W_per_m_K": 0.41}, "measured": ["Measured on AgAsS2 (smithite, C2/c): density 4.88 g/cm³.", "Measured on AgAsS2 (smithite, C2/c): density 4.88 g/cm³ (directly measured on mineral).", "Measured on AgAsS2 (smithite, C2/c): density 4.9 g/cm³."], "ground_state": {"method": "r²SCAN", "program": "dft", "energy_above_hull_meV_per_atom": 0, "magnetic_order": "none"}, "notes_on_the_results": {"notes": ["The crystal is so anisotropic that its polycrystal's shear modulus, and what follows from that, is only a rough guide."]}, "run_times": {"this_property": ["r²SCAN relaxation in a fixed cell for the elastic constants, 9 runs (16 atoms, 60 k-points): from 7 s (3 steps) to 65 s (6 steps) on 16 vCPUs, summing to 4.8 min."]}}